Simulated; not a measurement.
{"formula": "LaNi3Au2", "space_group": "P6/mmm", "property": "magnetic moments under pressure", "method": {"name": "r²SCAN, from cells of slightly less and more volume with the shape and atoms relaxed, at 0 K", "program": "dft", "known_error": "In our tests of r²SCAN on three strongly magnetic metals, the net moment's fall with pressure was within 12% of the measured one in two of them, but three times too small in YFe₂, and in 29 crystals whose d ln m/d ln V was 1 or more, another meta-GGA found no magnetic order in half, and typically differed by a factor of two in the rest."}, "notes": ["The values leave out spin–orbit coupling."], "caution": "Some of these results are doubtful; see the notes after them.", "structure": {"cell": {"a": 5.285, "c": 4.188}, "sites": [["La", "1a", 0, 0, 0], ["Ni", "3g", 0.5, 0, 0.5], ["Au", "2c", "1/3", "2/3", 0]], "relaxed_in": "r²SCAN", "starting_structure": "a calculated one from the Alexandria database"}, "values": {"log_moment_slope_with_log_volume": 7.65, "hydrostatic_bulk_modulus_GPa": 138}, "ground_state": {"method": "r²SCAN", "program": "dft", "energy_above_hull_meV_per_atom": 112, "magnetic_order": "ferromagnetic", "kind_of_order_is_decided_in_this_method": false}, "notes_on_the_results": {"notes": ["With 2% less and more volume (steps of 0.02 in ln V), and the shape and atoms relaxed, in the same magnetic order, the pressure changes by +2.90 and −2.63 GPa, which is a bulk modulus of 138 GPa. Each 1% of volume changes a by 0.36% and c by 0.27%.", "The integral of the spin density's size, which is 0.07 μB per atom, changes by −14.17% when squeezed and by +16.44% when stretched, so d ln m/d ln V is 7.65. The net moment changes by −0.032 and +0.038 μB per formula unit.", "Its elastic constants didn't settle whether the structure is mechanically stable, and these results are for it with its symmetry kept.", "The remaining notes are on the crystal's structure and ground state.", "The magnetic order is undecided, since the lowest states are too close to rank with confidence. DFT often gives a metal weak moments that the real one lacks, so this one's may not be real."]}, "run_times": {"this_property": ["r²SCAN relaxation in a fixed cell, 7 runs (6 atoms, 1,200 k-points, spin-polarised, 1 step): 7 to 21 s each on 16 vCPUs, summing to 1.9 min."]}}